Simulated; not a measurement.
{"formula": "InGeTe3", "space_group": "P-31m", "property": "phonon spectrum", "method": {"name": "harmonic phonons by finite displacements in r²SCAN+rVV10", "program": "The DFT code for the forces and phonopy 4.13 for the interpolation, with our own scripts for the force constants and sums", "known_error": "In our tests of r²SCAN on insulators without moments, the highest optical frequency at Γ, without any longitudinal shift, was typically 1.3% from the measured one (91 crystals) and the entropy at 298 K 1.2% (62), with nine in ten within about 6 and 4%, but one soft polar mode was 30% too low."}, "notes": ["The force constants are from frozen waves at 4 distinct wavevectors, on a superlattice that is at least 14 Å across.", "The LO–TO splitting is from Born charges and ε∞ found by perturbation theory with r²SCAN.", "The sums over the modes are given whether or not the crystal survives to each temperature, and leave out anharmonicity and thermal expansion.", "An instability between the calculated wavevectors could be missed, as could a weak one to a uniform strain.", "The Debye temperature is that of a Debye spectrum with the same mean frequency, and can lie far from the usual one, which rests on the sound waves.", "The dispersion's lines are in the reciprocal axes of the conventional cell, and run from Γ up to the wave that doubles the primitive cell. A point with * is interpolated, which is least sure for the lowest branches, and can make a real mode imaginary. At ζ = 0 the longitudinal modes have their shift for that direction.", "The values leave out spin–orbit coupling.", "The remaining notes are on the crystal's structure and ground state.", "Without spin–orbit coupling, a narrow gap in r²SCAN+rVV10 of a compound of Sb, Te, Hg or Tl can be too wide as well as too narrow.", "With spin–orbit coupling a gap in r²SCAN+rVV10 is usually too narrow, so it needn't be nearer the real one than the gap without."], "values": {"has_imaginary_modes": false, "highest_frequency_cm-1": 287, "optical_frequencies_at_gamma_cm-1": [34, 57, 58, 58, 69, 69, 78, 78, 91, 91, 94, 99, 99, 108, 108, 110, 115, 119, 119, 138, 147, 180, 232, 232, 235, 235, 286], "frequencies_at_zone_boundary_cm-1": {"A": [18, 18, 33, 38, 51, 51, 63, 73, 73, 77, 77, 84, 84, 92, 95, 95, 108, 112, 112, 118, 124, 124, 135, 151, 185, 231, 231, 235, 235, 285], "M": [32, 33, 47, 50, 52, 53, 68, 69, 70, 75, 84, 85, 86, 88, 88, 100, 106, 110, 113, 125, 127, 130, 137, 137, 168, 233, 235, 241, 242, 286], "L": [33, 35, 47, 49, 50, 56, 63, 64, 76, 76, 81, 85, 87, 90, 92, 100, 107, 108, 110, 124, 128, 130, 132, 137, 169, 234, 234, 241, 241, 286]}, "dispersion_cm-1": {"(ζ, 0, 0)": {"ζ = 0": [0, 0, 0, 34, 57, 58, 58, 69, 71, 78, 78, 91, 94, 94, 99, 99, 108, 110, 115, 119, 119, 128, 138, 147, 180, 232, 232, 235, 241, 286], "ζ = 1/4*": [13, 27, 37, 43, 54, 60, 62, 69, 70, 77, 80, 84, 88, 90, 92, 102, 107, 108, 118, 119, 129, 129, 138, 143, 172, 232, 233, 238, 241, 286], "ζ = 1/2": [32, 33, 47, 50, 52, 53, 68, 69, 70, 75, 84, 85, 86, 88, 88, 100, 106, 110, 113, 125, 127, 130, 137, 137, 168, 233, 235, 241, 242, 286]}, "(ζ, ζ, 0)": {"ζ = 0": [0, 0, 0, 34, 57, 58, 58, 69, 71, 78, 78, 91, 94, 94, 99, 99, 108, 110, 115, 119, 119, 128, 138, 147, 180, 232, 232, 235, 241, 286], "ζ = 1/3*": [37, 37, 48, 48, 48, 48, 66, 66, 77, 80, 81, 81, 89, 89, 98, 102, 104, 104, 113, 113, 132, 134, 134, 140, 168, 234, 234, 242, 242, 286], "ζ = 1/2": [32, 33, 47, 50, 52, 53, 68, 69, 70, 75, 84, 85, 86, 88, 88, 100, 106, 110, 113, 125, 127, 130, 137, 137, 168, 233, 235, 241, 242, 286]}, "(0, 0, ζ)": {"ζ = 0": [0, 0, 0, 34, 57, 58, 58, 69, 69, 78, 78, 91, 91, 94, 99, 99, 108, 108, 110, 115, 119, 119, 138, 149, 184, 232, 232, 235, 235, 286], "ζ = 1/4*": [12, 12, 23, 36, 55, 55, 60, 71, 71, 77, 77, 88, 88, 93, 97, 97, 109, 110, 110, 117, 122, 122, 137, 150, 184, 232, 232, 235, 235, 285], "ζ = 1/2": [18, 18, 33, 38, 51, 51, 63, 73, 73, 77, 77, 84, 84, 92, 95, 95, 108, 112, 112, 118, 124, 124, 135, 151, 185, 231, 231, 235, 235, 285]}}, "density_of_states": {"bin_width_cm-1": 20, "percent_of_modes": [1, 8, 12, 14, 17, 13, 14, 1, 3, 0, 0, 9, 4, 0, 3]}, "mean_frequency_cm-1": 115, "mean_frequency_by_element_cm-1": {"In": 93, "Ge": 190, "Te": 98}, "debye_temperature_of_the_mean_frequency_K": 221, "widest_gap_cm-1": 46, "branch_groups": [{"branches": 24, "range_cm-1": [0, 151], "kinetic_energy_percent": {"Te": 68, "In": 25}}, {"branches": 1, "range_cm-1": [168, 185], "kinetic_energy_percent": {"Te": 57, "Ge": 35}}, {"branches": 4, "range_cm-1": [231, 242], "kinetic_energy_percent": {"Ge": 72, "Te": 27}}, {"branches": 1, "range_cm-1": [285, 287], "kinetic_energy_percent": {"Ge": 96}}], "zero_point_energy_meV_per_atom": 21.4, "vibrational_free_energy_meV_per_atom": {"50 K": 20, "100 K": 12, "200 K": -17, "298 K": -57, "600 K": -226, "1000 K": -509}, "vibrational_entropy_J_per_K_mol_atoms": {"50 K": 8.6, "100 K": 19.9, "200 K": 34.9, "298 K": 44.3, "600 K": 61.5, "1000 K": 74.2}, "isochoric_heat_capacity_J_per_K_mol_atoms": {"50 K": 12.7, "100 K": 19.5, "200 K": 23.2, "298 K": 24.1, "600 K": 24.7, "1000 K": 24.9}, "isochoric_specific_heat_at_298_K_J_per_g_K": 0.211, "mean_on_site_force_constant_N_per_m": {"In": 69, "Ge": 185, "Te": 90}, "rms_displacement_along_one_axis_at_298_K_Å": {"In": 0.14, "Ge": 0.118, "Te": 0.125}, "rms_displacement_along_one_axis_at_0_K_Å": {"In": 0.046, "Ge": 0.044, "Te": 0.042}, "rms_displacement_by_axis_at_298_K_Å": {"In": {"c": 0.173, "perpendicular to c": 0.121}, "Ge": {"c": 0.144, "perpendicular to c": 0.103}, "Te": {"c": 0.141, "perpendicular to c": 0.116}}}, "structure": {"cell": {"a": 7.145, "c": 7.215}, "sites": [["In", "2c", "1/3", "2/3", 0], ["Ge", "2e", 0, 0, 0.1667], ["Te", "6k", 0.3468, 0, 0.2639]], "relaxed_in": "r²SCAN+rVV10", "starting_structure": "a calculated one, made by putting other elements into a structure from the Materials Project or the Crystallography Open Database and relaxing it with the learned potential PET-OMat"}, "ground_state": {"method": "r²SCAN+rVV10", "program": "dft", "energy_above_hull_meV_per_atom": 0, "magnetic_order": "none"}, "notes_on_the_results": {"notes": ["The optical frequencies at Γ are without the shift of the longitudinal modes, which takes none above the highest.", "The zone's boundary is listed only where a wave doubles the cell. The softest mode there has 64% of its kinetic energy on Te, 24% on In and 12% on Ge, and moves the atoms mostly perpendicular to c. In moves furthest."]}, "run_times": {"this_property": ["r²SCAN+rVV10 single point (10 atoms, 192 k-points): 28 s on 4 vCPUs (AMD EPYC).", "r²SCAN+rVV10 single point, 30 runs: from 17 s (10 atoms, 192 k-points) to 66 s (20 atoms, 96 k-points) on 16 vCPUs (AMD EPYC), summing to 21 min.", "r²SCAN DFPT permittivity and Born charges with their ground state (10 atoms, 81 k-points, further k-points of its own for the field's response): 45 s on 16 vCPUs (AMD EPYC).", "phonopy, phonon spectrum and thermal properties from given force constants (10 atoms): 3 s on 4 vCPUs (AMD EPYC).", "phonopy, phonon density of states from given force constants (10 atoms): 2 s on 4 vCPUs (AMD EPYC).", "phonopy, phonon dispersion from given force constants (10 atoms): 2 s on 4 vCPUs (AMD EPYC).", "Together these used 6.0 vCPU-hours."]}}